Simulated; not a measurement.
{"material": "amorphous Al₅₁Y₂₈Si₂₁ oxide", "nominal_atomic_percent": {"Al": 19.58, "O": 61.61, "Si": 8.06, "Y": 10.75}, "how_its_cells_were_made": "The learned potential PET-MAD-S 1.6 cooled 6 melts of about 99 atoms (starting temperature 3800 to 4300 K) at 83 to 96 K/ps, with its pressure corrected to DFT's, to 45% of their starting temperature, and then to 300 K in a few ps. VASP, in r²SCAN+rVV10 without spin, then relaxed each glass's atoms and volume at 0 K. Springs kept the hot anions from pairing. So fast a quench leaves more disorder than a real glass has, and the composition may really crystallise or unmix.", "cell": "Number 5 of 6. One cell's values scatter about the glass's.", "atoms_in_the_cell": {"Al": 20, "O": 61, "Si": 8, "Y": 10}, "structure": {"method": "A learned potential's quench, last relaxed in r²SCAN+rVV10 by our DFT code.", "cubic_cell_side_angstrom": 10.851, "positions_angstrom": {"Al": [[3.06, 5.85, 0.52], [9.32, 7.15, 1.04], [4.07, 0.47, 9.78], [6.81, 5.72, 7.57], [6.34, 3.54, 6.0], [2.61, 4.6, 4.11], [9.77, 9.0, 4.9], [6.32, 1.17, 7.93], [9.47, 10.07, 10.32], [6.66, 8.98, 3.43], [7.41, 6.86, 5.15], [4.67, 8.78, 0.62], [1.88, 4.84, 7.06], [8.64, 2.92, 8.12], [10.03, 8.01, 8.05], [10.72, 9.65, 2.06], [10.03, 6.09, 6.16], [5.01, 6.54, 9.61], [10.35, 5.17, 9.14], [1.85, 10.8, 0.11]], "O": [[10.03, 6.49, 2.44], [10.24, 7.95, 6.24], [6.2, 5.32, 5.78], [4.49, 2.08, 10.48], [0.41, 4.92, 6.14], [9.64, 6.24, 7.93], [2.42, 0.6, 9.32], [7.05, 6.19, 9.34], [4.88, 8.77, 6.69], [4.89, 5.57, 0.22], [8.8, 5.73, 4.95], [4.76, 2.69, 1.97], [1.02, 1.12, 6.27], [2.79, 4.06, 0.71], [9.59, 10.72, 5.33], [3.7, 10.18, 0.23], [5.4, 8.22, 9.96], [10.03, 3.47, 9.05], [9.58, 1.84, 7.07], [2.2, 3.19, 7.66], [7.5, 1.92, 9.0], [7.35, 7.3, 6.88], [6.03, 7.31, 4.12], [8.02, 2.09, 2.13], [5.92, 8.71, 1.85], [4.11, 4.98, 3.18], [5.68, 10.04, 4.47], [7.72, 10.46, 2.93], [5.43, 2.36, 7.02], [10.21, 2.22, 4.41], [1.2, 5.38, 8.91], [9.7, 8.84, 0.84], [5.11, 2.96, 4.62], [3.46, 8.5, 4.59], [0.1, 8.9, 3.6], [2.3, 2.9, 3.94], [3.63, 0.13, 5.75], [3.1, 6.83, 9.8], [5.07, 6.03, 7.95], [9.49, 5.96, 10.51], [3.15, 4.75, 5.74], [5.5, 0.06, 8.98], [2.43, 6.66, 7.23], [2.31, 1.54, 1.09], [10.11, 0.43, 2.19], [6.6, 4.42, 2.88], [8.16, 8.45, 4.43], [0.12, 0.12, 10.28], [1.5, 9.7, 1.52], [1.52, 5.86, 3.54], [8.21, 0.23, 0.33], [7.64, 4.08, 0.03], [8.95, 9.12, 8.92], [1.35, 6.21, 1.05], [7.57, 4.12, 7.44], [7.09, 10.8, 6.95], [7.63, 2.72, 5.11], [10.78, 4.04, 2.3], [7.63, 6.61, 1.04], [0.74, 8.02, 8.89], [3.67, 7.45, 1.48]], "Si": [[5.18, 3.7, 3.21], [10.36, 1.29, 5.74], [4.37, 9.64, 5.41], [0.49, 5.57, 2.27], [8.5, 0.57, 1.91], [1.88, 6.88, 8.73], [3.52, 2.65, 0.83], [7.83, 5.6, 10.6]], "Y": [[6.57, 8.99, 8.14], [7.38, 0.6, 4.98], [6.76, 2.22, 0.19], [5.67, 6.42, 2.14], [4.36, 6.67, 5.98], [0.8, 2.13, 2.7], [8.69, 3.85, 3.64], [3.28, 2.2, 5.95], [2.17, 8.07, 2.97], [0.78, 1.79, 8.42]]}}, "density": {"method": "The volume that VASP's r²SCAN+rVV10 gave after the learned potential's quench.", "known_error": "It was 4% from the measured density (root mean square) in 45 oxide glasses and dense films.", "g_per_cm3": 3.42}, "thermal_conductivity": {"method": "Calculated by the harmonic theory of Allen and Feldman, in r²SCAN+rVV10 without spin, by our plane-wave PAW DFT code. That relaxed the cell's atoms again at its volume, to 0.003 eV/Å, and found its force constants by perturbation theory, at 500 eV and Γ. They were interpolated to 4×4×4 wavevectors, with the long-ranged forces of the Born charges. A mode's diffusivity sums its couplings to the others by the heat flux, and we gave that sum's delta function a Gaussian's standard deviation of 1.4 meV, which is four spacings of the lower half of the modes. The modes have Bose–Einstein statistics, and the structure is frozen at every temperature. Anharmonicity, the long free paths of sound waves, any electrons' heat and a film's interfaces are left out.", "known_error": "It usually reads low, and it failed its check on films. For about 55 bulk oxide glasses at room temperature, it gave a median 0.8 of the measured value, and 0.65 to 1.1 for eight in ten. About a quarter of those were measured as diffusivities, which we multiplied by our own heat capacities. For 19 oxide and nitride films the median was 0.8 too, but that range was 0.5 to 1.6, and it predicted the changes between one laboratory's films no better than assuming none. In–Zn and In–Ga–Zn oxides read 0.45 to 0.75, and no oxide of Hf or Zr could be checked. Other temperatures are nearly unchecked, and the cold values can be much lower still, as Si₃N₄'s was at 100 K.", "at_300_k_w_per_m_k": 0.877, "along_x_y_and_z_at_300_k_w_per_m_k": [0.894, 0.893, 0.843], "by_temperature_w_per_m_k": {"100 K": 0.417, "150 K": 0.595, "200 K": 0.721, "250 K": 0.811, "300 K": 0.877, "400 K": 0.963, "500 K": 1.01, "600 K": 1.04}}, "dielectric_response": {"method": "Perturbation theory in r²SCAN+rVV10 by our DFT code, on a shifted 2×2×2 mesh, with the ions' part from the harmonic modes at Γ. One soft mode can dominate that part in a cell.", "known_error": "These weren't themselves checked against measurements. In 356 oxide cells both constants were a median 2% above those of a method in VASP, whose static constant erred by about 25% against measured oxides. That one was 1.6 to 1.8 times too high for five of nine films with much La or Zr, and only 0.4 to 0.6 of the four highest measured constants, those of Nb₂O₅, SrTa₂O₆, LaLuO₃ and a bismuth borate.", "electronic_dielectric_constant": 2.84, "static_dielectric_constant": 8.16, "mean_born_charges_e": {"Al": 2.69, "O": -1.88, "Si": 3.11, "Y": 3.62}}, "run_times": ["r²SCAN+rVV10 relaxation, perturbation theory with a field and Allen–Feldman sums in our DFT code (99 atoms): 352 s on 16 vCPUs (AMD EPYC)."]}